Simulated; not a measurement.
{"series": "A metal's adatom takes a ligand from the terrace and desorbs (the metal and its face: Pt on Pt(111); the element that it takes: Cl; its other ligands, which are O atoms: 0; the atoms of that element on the cell's terrace: 1)", "what_changes": "the atoms of that element that it already has", "about": "These values are gathered from the members' own records, and the series may have further members that aren't given here. A pair of members is compared in the methods that have both. The methods disagree on it if two put it in opposite orders, each by more than any stated margin, and it's otherwise too close to tell if one is within that margin. Signs are counted likewise. A percentage is null where the mean size is within the margin. Agreement between methods doesn't show that they're right.", "quantities": [{"quantity": "the barrier to the ligand's uptake, from the lowest earlier minimum, in eV", "methods_and_checks": ["Plane-wave PAW DFT on slabs in the DFT code, with no zero-point terms. A learned potential proposed the structures, r²SCAN+rVV10 converged them, and any other method is a single point on those. This sort of step hasn't been checked against measurements. In a related check of 14 measured bonds of H, O, Cl and I atoms to metals, r²SCAN+rVV10 overbound by a mean 12% (28% in the four with a halogen), where RPBE erred by 5%. RPBE has no dispersion term, so can put a state that dispersion binds, as it does a large adsorbed molecule, far too high. The methods' agreement is therefore also counted without it. Each member's path starts from just one arrangement. So a difference of several tenths of an eV, or as much as a barrier itself, may only reflect the side from which the ligand comes, or a missed path."], "members": [{"member": "0", "note": "Its own record lists a doubt. The barrier's saddle is that of the approach across the terrace, with the new bond's atoms still 4.0 Å apart.", "r²SCAN+rVV10": 0.22, "rev-vdW-DF2": 0.13, "RPBE": -0.01}, {"member": "1", "note": "Its own record lists a doubt. The barrier's saddle is that of the approach across the terrace, with the new bond's atoms still 3.8 Å apart. Its path ends 0.35 eV above the lowest adsorbed product found.", "r²SCAN+rVV10": 0.29, "rev-vdW-DF2": 0.19, "RPBE": 0.05}, {"member": "2", "note": "Its own record lists a doubt. Its saddle is very loose, or another motion's. The barrier's saddle is that of the approach across the terrace, with the new bond's atoms still 3.4 Å apart. Its path ends 0.17 eV above the lowest adsorbed product found.", "r²SCAN+rVV10": 0.54, "rev-vdW-DF2": 0.41, "RPBE": 0.33}, {"member": "3", "note": "Its own record lists a doubt.", "r²SCAN+rVV10": 0.56, "rev-vdW-DF2": 0.48, "RPBE": 0.56}], "agreement": {"margin": 0.03, "all methods but RPBE": {"on_each_member's_sign": {"agree": 4, "disagree": 0}, "on_each_pair's_order": {"agree": 5, "disagree": 0, "too_close_to_tell": 1}}, "all methods": {"on_each_member's_sign": {"agree": 3, "disagree": 0, "too_close_to_tell": 1}, "on_each_pair's_order": {"agree": 5, "disagree": 0, "too_close_to_tell": 1}}, "rev-vdW-DF2 against r²SCAN+rVV10": {"on_each_member's_sign": {"agree": 4, "disagree": 0}, "on_each_pair's_order": {"agree": 5, "disagree": 0, "too_close_to_tell": 1}, "mean_difference": -0.1, "mean_absolute_difference_as_percent_of_the_mean_size": 24.8, "mean_absolute_difference_in_changes_between_members_as_percent_of_their_mean_size": 12.6}, "RPBE against r²SCAN+rVV10": {"on_each_member's_sign": {"agree": 3, "disagree": 0, "too_close_to_tell": 1}, "on_each_pair's_order": {"agree": 5, "disagree": 0, "too_close_to_tell": 1}, "mean_difference": -0.17, "mean_absolute_difference_as_percent_of_the_mean_size": 42.2, "mean_absolute_difference_in_changes_between_members_as_percent_of_their_mean_size": 58.3}}}, {"quantity": "the reaction energy of the ligand's uptake, to the lowest adsorbed product found, in eV", "methods_and_checks": ["Plane-wave PAW DFT on slabs in the DFT code, with no zero-point terms. A learned potential proposed the structures, r²SCAN+rVV10 converged them, and any other method is a single point on those. This sort of step hasn't been checked against measurements. In a related check of 14 measured bonds of H, O, Cl and I atoms to metals, r²SCAN+rVV10 overbound by a mean 12% (28% in the four with a halogen), where RPBE erred by 5%. RPBE has no dispersion term, so can put a state that dispersion binds, as it does a large adsorbed molecule, far too high. The methods' agreement is therefore also counted without it."], "members": [{"member": "0", "note": "Its own record lists a doubt.", "r²SCAN+rVV10": -0.5, "rev-vdW-DF2": -0.68, "RPBE": -1.12}, {"member": "1", "note": "Its own record lists a doubt.", "r²SCAN+rVV10": -0.18, "rev-vdW-DF2": -0.19, "RPBE": -0.04}, {"member": "2", "note": "Its own record lists a doubt.", "r²SCAN+rVV10": 0.12, "rev-vdW-DF2": -0.02, "RPBE": -0.39}, {"member": "3", "note": "Its own record lists a doubt.", "r²SCAN+rVV10": 0.01, "rev-vdW-DF2": -0.04, "RPBE": 0.19}], "agreement": {"margin": 0.03, "all methods but RPBE": {"on_each_member's_sign": {"agree": 2, "disagree": 0, "too_close_to_tell": 2}, "on_each_pair's_order": {"agree": 5, "disagree": 0, "too_close_to_tell": 1}}, "all methods": {"on_each_member's_sign": {"agree": 2, "disagree": 2}, "on_each_pair's_order": {"agree": 4, "disagree": 2}}, "rev-vdW-DF2 against r²SCAN+rVV10": {"on_each_member's_sign": {"agree": 2, "disagree": 0, "too_close_to_tell": 2}, "on_each_pair's_order": {"agree": 5, "disagree": 0, "too_close_to_tell": 1}, "mean_difference": -0.095, "mean_absolute_difference_as_percent_of_the_mean_size": 46.9, "mean_absolute_difference_in_changes_between_members_as_percent_of_their_mean_size": 29.3}, "RPBE against r²SCAN+rVV10": {"on_each_member's_sign": {"agree": 2, "disagree": 1, "too_close_to_tell": 1}, "on_each_pair's_order": {"agree": 4, "disagree": 2}, "mean_difference": -0.203, "mean_absolute_difference_as_percent_of_the_mean_size": 179.0, "mean_absolute_difference_in_changes_between_members_as_percent_of_their_mean_size": 148.8}}}, {"quantity": "the desorption energy of the lowest adsorbed product found, in eV", "methods_and_checks": ["Plane-wave PAW DFT on slabs in the DFT code, with no zero-point terms. A learned potential proposed the structures, r²SCAN+rVV10 converged them, and any other method is a single point on those. This sort of step hasn't been checked against measurements. In a related check of 14 measured bonds of H, O, Cl and I atoms to metals, r²SCAN+rVV10 overbound by a mean 12% (28% in the four with a halogen), where RPBE erred by 5%. RPBE has no dispersion term, so can put a state that dispersion binds, as it does a large adsorbed molecule, far too high. The methods' agreement is therefore also counted without it."], "members": [{"member": "0", "note": "Its own record lists a doubt.", "r²SCAN+rVV10": 4.67, "rev-vdW-DF2": 4.37, "RPBE": 3.48}, {"member": "1", "note": "Its own record lists a doubt.", "r²SCAN+rVV10": 3.72, "rev-vdW-DF2": 3.32, "RPBE": 1.86}, {"member": "2", "note": "Its own record lists a doubt.", "r²SCAN+rVV10": 4.33, "rev-vdW-DF2": 3.78, "RPBE": 2.27}, {"member": "3", "note": "Its own record lists a doubt.", "r²SCAN+rVV10": 4.95, "rev-vdW-DF2": 4.24, "RPBE": 2.14}], "agreement": {"margin": 0.03, "all methods but RPBE": {"on_each_member's_sign": {"agree": 4, "disagree": 0}, "on_each_pair's_order": {"agree": 5, "disagree": 1}}, "all methods": {"on_each_member's_sign": {"agree": 4, "disagree": 0}, "on_each_pair's_order": {"agree": 4, "disagree": 2}}, "rev-vdW-DF2 against r²SCAN+rVV10": {"on_each_member's_sign": {"agree": 4, "disagree": 0}, "on_each_pair's_order": {"agree": 5, "disagree": 1}, "mean_difference": -0.49, "mean_absolute_difference_as_percent_of_the_mean_size": 11.1, "mean_absolute_difference_in_changes_between_members_as_percent_of_their_mean_size": 34.2}, "RPBE against r²SCAN+rVV10": {"on_each_member's_sign": {"agree": 4, "disagree": 0}, "on_each_pair's_order": {"agree": 4, "disagree": 2}, "mean_difference": -1.98, "mean_absolute_difference_as_percent_of_the_mean_size": 44.8, "mean_absolute_difference_in_changes_between_members_as_percent_of_their_mean_size": 125.6}}}, {"quantity": "the reaction energy, to the product in the gas, in eV", "methods_and_checks": ["Plane-wave PAW DFT on slabs in the DFT code, with no zero-point terms. A learned potential proposed the structures, r²SCAN+rVV10 converged them, and any other method is a single point on those. This sort of step hasn't been checked against measurements. In a related check of 14 measured bonds of H, O, Cl and I atoms to metals, r²SCAN+rVV10 overbound by a mean 12% (28% in the four with a halogen), where RPBE erred by 5%. RPBE has no dispersion term, so can put a state that dispersion binds, as it does a large adsorbed molecule, far too high. The methods' agreement is therefore also counted without it."], "members": [{"member": "0", "note": "Its own record lists a doubt.", "r²SCAN+rVV10": 4.17, "rev-vdW-DF2": 3.69, "RPBE": 2.36}, {"member": "1", "note": "Its own record lists a doubt.", "r²SCAN+rVV10": 3.54, "rev-vdW-DF2": 3.13, "RPBE": 1.83}, {"member": "2", "note": "Its own record lists a doubt.", "r²SCAN+rVV10": 4.45, "rev-vdW-DF2": 3.76, "RPBE": 1.88}, {"member": "3", "note": "Its own record lists a doubt.", "r²SCAN+rVV10": 4.96, "rev-vdW-DF2": 4.2, "RPBE": 2.34}], "agreement": {"margin": 0.03, "all methods but RPBE": {"on_each_member's_sign": {"agree": 4, "disagree": 0}, "on_each_pair's_order": {"agree": 6, "disagree": 0}}, "all methods": {"on_each_member's_sign": {"agree": 4, "disagree": 0}, "on_each_pair's_order": {"agree": 4, "disagree": 1, "too_close_to_tell": 1}}, "rev-vdW-DF2 against r²SCAN+rVV10": {"on_each_member's_sign": {"agree": 4, "disagree": 0}, "on_each_pair's_order": {"agree": 6, "disagree": 0}, "mean_difference": -0.585, "mean_absolute_difference_as_percent_of_the_mean_size": 13.7, "mean_absolute_difference_in_changes_between_members_as_percent_of_their_mean_size": 27.8}, "RPBE against r²SCAN+rVV10": {"on_each_member's_sign": {"agree": 4, "disagree": 0}, "on_each_pair's_order": {"agree": 4, "disagree": 1, "too_close_to_tell": 1}, "mean_difference": -2.18, "mean_absolute_difference_as_percent_of_the_mean_size": 50.9, "mean_absolute_difference_in_changes_between_members_as_percent_of_their_mean_size": 76.9}}}]}